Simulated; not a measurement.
{"formula": "Sc5NiRh4", "space_group": "P4/mmm", "property": "magnetic ground state among collinear orders", "method": {"name": "r²SCAN", "program": "dft", "known_error": "On metals of V to Ni other than oxides and halides in our tests, it told rightly whether a magnet has a net moment or is an antiferromagnet in 82 of 96, made strong magnets' net moments 14% too large on average, and gave moments to 13 of 22 that have no magnetic order. Its competing phases and elements may have used any of our builds. Put on one zero, their energies agreed within 0.13 meV per atom in nine of ten, but about one magnetic run in fifty ended in another state."}, "values": {"magnetic_order": "none", "kind_of_order_is_decided_in_this_method": true, "net_moment_μB_per_formula_unit": 0.0}, "structure": {"cell": {"a": 3.192, "c": 16.054}, "sites": [["Sc", "1a", 0, 0, 0], ["Sc", "2g", 0, 0, 0.2018], ["Sc", "2g", 0, 0, 0.4034], ["Ni", "1d", 0.5, 0.5, 0.5], ["Rh", "2h", 0.5, 0.5, 0.101], ["Rh", "2h", 0.5, 0.5, 0.303]], "relaxed_in": "r²SCAN", "starting_structure": "a calculated one from the Open Quantum Materials Database"}, "ground_state": {"method": "r²SCAN", "program": "dft", "energy_above_hull_meV_per_atom": 7}, "notes_on_the_results": {"notes": ["No lower state came from starting with parallel or opposed spins. The first, coarse run had moments, which died in the relaxation."]}}